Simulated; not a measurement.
{"formula": "C10H12N4OS", "space_group": "P-1", "property": "Bader charges", "method": {"name": "r²SCAN+rVV10, with Bader's analysis of the density", "program": "our DFT code", "known_error": "In our tests on over 100 crystals, our DFT code's and VASP's mean charges of an element differed by 0.01 e in the median, and by about 0.3 e at most, in perchlorates, where our DFT code's match a calculation with all the electrons."}, "notes": ["Sites are numbered by element in the order of the structure's list, and are given only where an element's atoms differ by 0.05 e or more.", "A Bader charge is not an oxidation state: in a salt it's usually smaller, and in an alloy it also counts how the atoms share the space.", "Our own script averages the atoms' charges, and gives any maximum of the density on a bond between two like atoms of a non-metal or metalloid to those atoms.", "The remaining notes are on the crystal's structure and ground state.", "In a crystal of molecules, the gap in r²SCAN+rVV10 was typically 35 to 45% narrower than by G₀W₀ in our tests."], "values": {"mean_charges_e": {"C": 0.26, "H": 0.15, "O": -1.15, "N": -0.81, "S": -0.04}, "charges_of_unlike_sites_e": {"C1": -0.04, "C2": -0.05, "C3": -0.01, "C4": -0.05, "C5": 1.13, "C6": 0.67, "C7": -0.03, "C8": -0.02, "C9": 0.48, "C10": 0.55, "H1": 0.04, "H2": 0.45, "H3": 0.06, "H4": 0.05, "H5": 0.41, "H6": 0.04, "H7": 0.5, "H8": 0.02, "H9": 0.06, "H10": 0.08, "H11": 0.08, "H12": 0.02, "N1": -0.75, "N2": -0.94, "N3": -0.88, "N4": -0.68}, "mean_basin_volumes_Å3": {"C": 9.3, "H": 5.5, "O": 13.7, "N": 13.0, "S": 29.7}}, "structure": {"cell": {"a": 5.895, "b": 6.345, "c": 15.294, "alpha": 89.17, "beta": 83.79, "gamma": 65.69}, "sites": [["C", "2i", 0.0763, 0.1664, 0.1316], ["C", "2i", 0.073, 0.131, 0.8679], ["C", "2i", 0.1162, 0.9435, 0.1058], ["C", "2i", 0.1452, 0.6863, 0.8191], ["C", "2i", 0.1602, 0.7023, 0.3306], ["C", "2i", 0.1586, 0.0167, 0.5923], ["C", "2i", 0.2941, 0.9882, 0.819], ["C", "2i", 0.3508, 0.786, 0.051], ["C", "2i", 0.3326, 0.763, 0.7956], ["C", "2i", 0.4088, 0.5897, 0.2788], ["H", "2i", 0.0452, 0.3047, 0.8871], ["H", "2i", 0.093, 0.2221, 0.3272], ["H", "2i", 0.166, 0.5162, 0.7988], ["H", "2i", 0.2214, 0.2281, 0.1141], ["H", "2i", 0.2591, 0.0831, 0.4053], ["H", "2i", 0.3151, 0.7752, 0.9828], ["H", "2i", 0.3322, 0.2423, 0.5606], ["H", "2i", 0.4205, 0.6101, 0.0752], ["H", "2i", 0.4191, 0.6995, 0.2239], ["H", "2i", 0.4408, 0.0443, 0.7973], ["H", "2i", 0.4452, 0.426, 0.6794], ["H", "2i", 0.4992, 0.8468, 0.0505], ["O", "2i", 0.4395, 0.3696, 0.2488], ["N", "2i", 0.0059, 0.6096, 0.3573], ["N", "2i", 0.0688, 0.9282, 0.3584], ["N", "2i", 0.1904, 0.214, 0.5961], ["N", "2i", 0.2062, 0.0612, 0.3458], ["S", "2i", 0.3429, 0.7604, 0.5424]], "relaxed_in": "r²SCAN+rVV10", "starting_structure": "a measured one from the Crystallography Open Database"}, "ground_state": {"method": "r²SCAN+rVV10", "program": "our DFT code", "energy_above_hull_meV_per_atom": 246, "magnetic_order": "none"}, "run_times": {"this_property": ["Our DFT code, r²SCAN+rVV10 single point with Bader charges (56 atoms, 96 k-points): 32 s on 16 vCPUs (AMD EPYC)."]}}